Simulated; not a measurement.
{"formula": "AgSbBr4", "space_group": "C2/c", "property": "spin–orbit splittings at the band edges", "method": {"name": "r²SCAN with spin–orbit coupling", "program": "dft", "known_error": "In our tests on 11 semiconductors with no atom heavier than tellurium, r²SCAN's split-off energies were typically 5% under the measured ones (in Carrier and Wei, arXiv:cond-mat/0403409), while its gaps are usually too narrow, and its spin splittings have had only one test against measurement (Sakano et al., arXiv:1205.3005)."}, "notes": ["The bands, and so the gap, were made self-consistent with spin–orbit coupling, with no atom moved.", "The crystal has an inversion, which with time reversal keeps every level twofold, so no band's spins are split.", "Coordinates of k are in the reciprocal axes of the conventional cell.", "The remaining notes are on the crystal's structure and ground state.", "r²SCAN+rVV10 puts Cu's and Ag's filled d levels too high, so such a compound's gap is typically 1 to 2 eV too narrow, and can close.", "With spin–orbit coupling a gap in r²SCAN+rVV10 is usually too narrow, so it needn't be nearer the real one than the gap without."], "structure": {"cell": {"a": 8.068, "b": 15.733, "c": 6.992, "beta": 125.28}, "sites": [["Ag", "4e", 0, 0.1716, 0.25], ["Sb", "4e", 0, 0.6687, 0.25], ["Br", "8f", 0.231, 0.3143, 0.2455], ["Br", "8f", 0.2473, 0.4432, 0.7701]], "relaxed_in": "r²SCAN+rVV10", "starting_structure": "a calculated one from the Alexandria database"}, "values": {"r²SCAN_gap_without_the_coupling_eV": 2.27, "r²SCAN_gap_with_the_coupling_eV": 2.16, "valence_top_at": "zone-boundary point k = (0, 1, 0)", "conduction_bottom_at": "near k = (0.12, 0.96, −0.29)", "valence_spin_splitting_meV": 0, "valence_spin_splitting_coefficient_α_eV_Å": 0, "conduction_spin_splitting_meV": 0, "conduction_spin_splitting_coefficient_α_eV_Å": 0}, "ground_state": {"method": "r²SCAN+rVV10", "program": "dft", "energy_above_hull_meV_per_atom": 15, "magnetic_order": "none"}, "notes_on_the_results": {"notes": ["Without the coupling, neither edge is a threefold level that lies clear of the other bands, so no split-off energy is given."]}, "run_times": {"this_property": ["r²SCAN single point, 2 runs (12 atoms): 10 s (120 k-points) and 17 s (36 k-points) on 4 vCPUs.", "r²SCAN single point with band energies (12 atoms, 36 k-points, bands at 91 k-points): 14 s on 16 vCPUs (Intel Xeon).", "r²SCAN single point with band energies (12 atoms, 36 k-points, bands at 26 k-points): 28 s on 4 vCPUs (Intel Xeon).", "r²SCAN+SOC single point with band energies (12 atoms, 36 k-points, with a search for the band edges over many further k-points): 16 s on 16 vCPUs (Intel Xeon).", "Together these used 12 vCPU-minutes."]}}